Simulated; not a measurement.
{"formula": "Dy3AgGeS7", "space_group": "P6_3", "property": "point defect", "of": {"defect": "Ge on Dy's site"}, "method": {"name": "r²SCAN supercell at one k-point, searched from several starting structures in PBEsol, corrected for its size, and set against HSE06's band edges", "program": "VASP 6.6.1, with our DFT code for the band edges and the permittivity, and pydefect 0.10.1 for the correction", "known_error": "This sort of defect wasn't checked systematically, but donors' levels deeper than 0.1 eV were 0.4 eV from measured ones on average, and anion vacancies' 0.6 eV, and localised holes were up to 0.8 eV too deep; formation energies were 0.5 eV off for Schottky and Frenkel pairs, nearly all in halides, and a like calculation of neutral oxygen vacancies was 0.8 eV off."}, "notes": ["Charges from +1 to −1 were calculated, in a supercell of 48 atoms whose images lie 10.0 Å apart. There, at one mean-value k-point, away from Γ, VASP relaxed eleven defect structures with PBEsol, and then, with r²SCAN, the best at each charge that the defect held. A relaxation stops, often at its first step in the second functional, once it is predicted to gain under 4 meV more in the first or 8 meV in the second, and that gain is counted. One that runs out of steps may have up to 50 meV left. The size correction (after Kumagai and Oba) uses a static permittivity of 15.8 to 16.3 by axis.", "Aligned by the mean electrostatic potential, HSE06's valence-band top lies 0.40 eV below r²SCAN's, and its conduction-band bottom 0.20 eV above r²SCAN's, whose gap is 2.33 eV with the supercell's settings. The 4f electrons of Dy are held in the core, so any band edge, level or trapping that they would bring is left out. Unless it is said below, a deep level stays put while those edges move, so its depth changes by that edge's shift.", "The remaining notes are on the crystal's structure and ground state.", "Dy is calculated as trivalent, with its 4f electrons held in the core, so their moment and levels are left out. Its PAW file is pslibrary's, regenerated with an added f projector that was set by agreement with VASP.", "r²SCAN puts Cu's and Ag's filled d levels too high, so such a compound's gap is typically 0.6 to 1.1 eV too narrow, and can close."], "caution": "Some of these results are doubtful; see the notes after them.", "values": {"host_band_gap_eV": 2.92, "stable_charges": [0, -1], "further_charges_may_be_stable": true, "transition_levels": [{"charges": "0/-1", "above_valence_band_eV": 0.69, "below_conduction_band_eV": 2.23}], "formation_energy_with_fermi_level_at_valence_band_top_eV": {"0": 1.49, "-1": 2.18}, "formation_energy_with_fermi_level_in_mid_gap_eV": 0.71, "growth_for_these_energies": {"favours_the_defect": "most", "chemical_potentials_from_elements_at_0_K_eV": {"Ge": -0.01, "Dy": -5.13}, "in_equilibrium_with": ["the phases into which the crystal would decompose, in its place", "elemental Ag", "solid GeS₂ from the Materials Project", "solid Dy₂S₃ (structure by analogy)", "solid Ag₂GeS₃ from our own calculations"]}, "opposite_growth": {"chemical_potentials_from_elements_at_0_K_eV": {"Ge": -1.11, "Dy": -5.96}, "in_equilibrium_with": ["the phases into which the crystal would decompose, in its place", "solid GeS₂ from the Materials Project", "solid Dy₂S₃ (structure by analogy)", "solid Dy₆S₁₁ (structure by analogy)"], "adds_to_formation_energy_eV": 0.28}, "unpaired_electrons_outside_4f_shells": {"0": 1, "-1": 0}}, "structure": {"cell": {"a": 9.981, "c": 5.774}, "sites": [["Ag", "2a", 0, 0, 0], ["Dy", "6c", 0.1332, 0.361, 0.3978], ["Ge", "2b", "1/3", "2/3", 0.813], ["S", "2b", "1/3", "2/3", 0.1919], ["S", "6c", 0.107, 0.275, 0.9366], ["S", "6c", 0.1016, 0.5807, 0.6514]], "relaxed_in": "r²SCAN", "starting_structure": "a guess, made by putting other elements into another crystal's structure, and relaxing or resizing it with learned potentials"}, "ground_state": {"method": "r²SCAN", "program": "our DFT code", "energy_above_hull_meV_per_atom": 10, "magnetic_order_without_4f_moments": "none"}, "notes_on_the_results": {"notes": ["At the level (0/−1) the hole is localised on and around one Ag (one with 3 S neighbours), though it is at the point of spreading. Its energy is taken from the orbital that it empties, in the distorted cell with that orbital filled, since r²SCAN would spread it out, and moves with the valence-band top from r²SCAN to HSE06. In our tests holes that spread this far over their neighbours came out 0.2 to 0.3 eV too deep in a cell of the usual size. It isn't known whether the defect can turn positive, since no starting structure put a second hole into the first one's distortion.", "At a charge of −1, it has 6 S at 2.61 to 3.15 Å and 1 Ag at 3.40 Å, where Dy had 8 S at 2.77 to 3.20 Å and 1 Ag at 3.21 Å (of which 2 S are now 3.59 to 3.75 Å away), and lies 0.6 Å off the site. At a charge of 0 the defect has the localised hole. 26% of its orbital is on one Ag, with 29% in all on three S and 6% on one Ge nearby. The Ag's 3 bonds to S, of 2.40 to 2.56 Å, change by between −0.06 and +0.11 Å. The Ag moves 0.32 Å relative to those neighbours.", "These energies put the crystal 10 meV per atom above its competing phases of other formulas, which is within the functional's error, so it is taken as level with them, which narrows the chemical potentials' range or fixes them.", "The following capture's numbers are only for information, and aren't settled, since the carrier is loosely trapped, and in GaN such a one's emission came out 0.8 eV too low. At a charge of 0 the defect can capture an electron from the conduction-band bottom, which frees 2.23 eV. The atoms then move, by 4.7 amu^½ Å in mass-weighted distance, and give 0.32 eV to phonons, so the emission peaks at 1.91 eV. Of that relaxation, 0.14 eV is the correction for the cell's size, mostly for the ions' polarisation beyond it. The motion and its forces are only those within the cell. By the forces that set off that motion, the phonons' mean energy is 25 meV, and so the Huang–Rhys factor is 13. That makes the band 0.21 eV wide at half its height in the cold, and 0.32 eV at 300 K. The two states' parabolas cross 2.8 eV up, which is the classical barrier to capture without light. Any error in HSE06's gap passes into these energies.", "These further numbers aren't settled. A state at a charge of +1 isn't counted, since this method can't put a further, loosely held hole on the same footing as the trapped first one. If it is counted, then by r²SCAN's own states, at +1, 0 and −1, without the trapped one, (+1/0) lies 0.15 eV above the valence-band top. A carrier in a wide orbital is counted from its band edge there, and moves with it from r²SCAN to HSE06. The energy of so spread a hole depends on the cell. At its one k-point, the perfect crystal's highest filled level lies 0.20 eV below the valence-band top.", "Whether the perfect crystal traps a hole as deeply isn't known.", "With the Fermi level less than 0.75 eV below the conduction-band bottom its energy is below zero, so it would form until it had pushed the Fermi level back.", "Only the nearest neighbours are listed, so longer bonds may be left out. HSE06 often makes so wide a gap too narrow, by a few tenths of an eV or, in the widest, by over 2 eV, so levels may lie further from one edge or both than is given, and one just inside the true gap may be missed. The edges' error also passes into the formation energies of charged states, and of those with a shallow or localised carrier."]}, "run_times": {"this_property": ["Our DFT code, r²SCAN single point (24 atoms, 36 k-points): 14 s on 4 vCPUs (AMD EPYC).", "Our DFT code, HSE06 single point with band energies (24 atoms, 36 k-points, bands at 4 k-points): 11 min on 16 vCPUs (Intel Xeon).", "Our DFT code, r²SCAN single point with band energies (24 atoms, 45 k-points, bands at 4 k-points): 22 s on 4 vCPUs (AMD EPYC).", "Our DFT code, r²SCAN DFPT Γ-point phonons, permittivity and Born charges with their ground state (24 atoms, 45 k-points, 288-point k-mesh for the field's response in a reduced basis): 26 min on 16 vCPUs (Intel Xeon).", "pydefect, finite-size charge corrections, 17 runs: 2 to 3 s each on 4 vCPUs (AMD EPYC), summing to 41 s.", "Its runs, timed or not, include those on the perfect crystal, and any on an element, but not those behind its hull of competing phases."]}}